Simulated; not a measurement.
{"formula": "Mo1.25V3.75Si3", "space_group": "I4/mcm", "property": "random alloy", "of": {"alloy": "(Mo1-xVx)5Si3", "x": 0.75}, "method": {"name": "r²SCAN on a special quasirandom cell of 64 atoms, at 0 K and without the entropy of mixing", "program": "The DFT code, and icet 4.0 for the arrangement", "known_error": "We have no test on such alloys, and in our tests on eight alloys of two metals, the mixing energy missed the measured or fitted one by 17 meV per atom on average, and by 48 in Cu–Au."}, "notes": ["Neither end member was found to have moments, and the cell was calculated without spin.", "Mo is spread evenly over 2 kinds of site, though real atoms may prefer one.", "The formation energy is relative to bcc V, bcc Mo and diamond Si."], "structure": {"cell": {"a": 9.429, "c": 4.749}, "sites": [[{"Mo": 0.25, "V": 0.75}, "4b", 0, 0.5, 0.25], [{"Mo": 0.25, "V": 0.75}, "16k", 0.0744, 0.2247, 0], ["Si", "4a", 0, 0, 0.25], ["Si", "8h", 0.167, 0.667, 0]], "relaxed_in": "r²SCAN", "starting_structure": "one between the relaxed Mo5Si3 and V5Si3, both begun in the structure of Mo5Si3, which is a measured one from the Crystallography Open Database"}, "values": {"mixing_energy_meV_per_atom": -14.7, "interaction_parameter_eV_per_shared_site": -0.126, "formation_energy_eV_per_atom": -0.581, "density_g_per_cm3": 6.22, "volume_Å3_per_atom": 13.19, "volume_above_vegards_law_percent": 0.2}, "ground_state": {"method": "r²SCAN", "program": "dft", "energy_above_hull_meV_per_atom": 0}, "notes_on_the_results": {"notes": ["Among measured and predicted phases the hull is of V5Si3 (I4/mcm) and V5Mo5Si6 (Amm2), and lies 11 meV per atom below the end members in this structure, from which the mixing energy is taken. The alloy lies below that hull.", "The mixing energy takes the end members on the cell's own k-points, and would be −14.7 meV per atom with them on their usual meshes. In our tests on small cells of metals, the k-points left errors of up to 4 meV per atom in the mixing energy.", "The structure is the supercell's average, in Mo5Si3's symmetry, and the atoms lie up to 0.08 Å from its sites. A learned potential took the relaxation's first steps, and DFT finished it."]}, "run_times": {"this_property": ["The learned potential PET-MAD, first guess at the structure, which DFT may not use (16 atoms): 11 s on 4 vCPUs (AMD EPYC).", "r²SCAN single point, 8 runs: from 7 s (16 atoms, 160 k-points, light settings) to 32 s (32 atoms, 80 k-points, spin-polarised, light settings) on 4 vCPUs, summing to 2.6 min.", "r²SCAN single point, 3 runs (spin-polarised, light settings): from 5 s (16 atoms, 160 k-points) to 11 s (32 atoms, 80 k-points) on 16 vCPUs (AMD EPYC), summing to 24 s.", "r²SCAN relaxation, 2 runs (16 atoms): 15 s (160 k-points, 5 steps) and 19 s (375 k-points, 4 steps) on 4 vCPUs (AMD EPYC 9R45).", "r²SCAN single point with band energies (16 atoms, 192 k-points, bands at 129 k-points): 23 s on 4 vCPUs (AMD EPYC 9R45).", "The learned potential PET-OMat, first guess at the structure, which DFT may not use (16 atoms): 10 s on 4 vCPUs (Intel Xeon).", "r²SCAN single point, 6 runs (16 atoms): from 9 s (160 k-points, light settings) to 30 s (160 k-points, spin-polarised, light settings) on 4 vCPUs (Intel Xeon), summing to 1.9 min.", "r²SCAN single point, 13 runs: from 5 s (16 atoms, 160 k-points, spin-polarised, light settings) to 2.9 min (64 atoms, 120 k-points) on 16 vCPUs, summing to 6.3 min.", "r²SCAN relaxation, 2 runs (6 steps): 7 s (16 atoms, 180 k-points) and 4.2 min (64 atoms, 48 k-points) on 16 vCPUs.", "r²SCAN single point with band energies (16 atoms, 320 k-points, bands at 129 k-points): 15 s on 16 vCPUs (Intel Xeon).", "The learned potential PET-MAD, relaxations of the shaken end members, with the choice of their supercell (64 atoms): 23 s on 4 vCPUs (Intel Xeon).", "icet and the learned potential PET-MAD, search for a special quasirandom structure, and its relaxation to start DFT from (64 atoms): 26 s on 4 vCPUs (Intel Xeon).", "Together these used 3.5 vCPU-hours.", "Its runs, timed or not, include those on its pure end members."]}}